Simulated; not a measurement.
{"formula": "Hg2(HF2)F4", "space_group": "C2/m", "property": "orbital make-up of the electronic states", "method": {"name": "r²SCAN, with Löwdin's projections of the states", "program": "our DFT code", "known_error": "In our tests on 61 crystals, our DFT code and VASP agreed within 0.05 eV on a centre and 1 point on a share nine times in ten, but another choice of orbitals often changes a share by 10 to 60% of itself, and typically moves a centre by 0.1 eV, or by 0.3 for an early metal's d and 0.7 for a metal's p."}, "notes": ["Our DFT code projects the states on free atoms' orbitals, made orthogonal by Löwdin's method, and our own script averages over energy, so counts and shares are approximate.", "A shell's centre is the mean energy of the middle 80% of its filled states, over all its element's atoms, and its marks are the means around their 10% and 90% points. Its count includes its share of the bonds, so a formally empty shell has one too.", "What a shell has below the lowest energy that is counted, as in the 2s bands of N, O and F, is left out, so its count can be short.", "Energies are from the Fermi level, and states are counted down to −12 eV, or −17 for Hg 5d. A shell may have gaps between its marks, so its centre is a mean and needn't be a level. Weight in a distant band can pull a mark far out, and the centre too.", "Densities of states are of both spins, and are converged to about 5%, except beside narrow peaks and in dips. Those at the Fermi level are averaged over about 0.1 eV, so beside a steep edge they take in its tail.", "The rest of the states lies in shells that aren't named, such as most elements' outer s, or in no orbital, as between the atoms. Most metals' empty p shells aren't projected on, so their neighbours' counts and shares take in part of that weight.", "These states are calculated without spin–orbit coupling, which would split Hg 5d."], "caution": "The crystal's structure or ground state is in some doubt; see the notes after the results.", "values": {"filled_shells": {"Hg 5d": {"electrons_per_atom": 9.7, "centre_eV": -4.68, "lower_mark_eV": -6.3, "upper_mark_eV": -1.7}, "H 1s": {"electrons_per_atom": 0.3, "centre_eV": -6.42, "lower_mark_eV": -6.8, "upper_mark_eV": -4.2}, "F 2p": {"electrons_per_atom": 5.6, "centre_eV": -2.79, "lower_mark_eV": -6.0, "upper_mark_eV": -1.3}}, "states_at_the_fermi_level_per_eV_per_atom": 0.26, "mean_states_per_eV_per_atom_in_ranges_from_the_fermi_level": {"−1.5 to 0 eV": 0.42, "−0.3 to 0 eV": 0.28, "0 to 0.3 eV": 0.19, "0 to 1.5 eV": 0.074}, "shares_at_the_fermi_level_percent": {"F 2p": 60, "Hg 5d": 37, "the rest": 3}, "states_at_the_fermi_level_per_eV_per_atom_of_its_element": {"Hg 5d": 0.43, "H 1s": 0.0, "F 2p": 0.24}}, "structure": {"cell": {"a": 8.526, "b": 7.259, "c": 5.261, "beta": 115.32}, "sites": [["Hg", "4e", 0.25, 0.25, 0], ["H", "2c", 0, 0, 0.5], ["F", "4g", 0, 0.2421, 0], ["F", "4i", 0.143, 0, 0.6516], ["F", "4i", 0.3217, 0, 0.2342]], "relaxed_in": "r²SCAN", "starting_structure": "a calculated one from the Alexandria database"}, "ground_state": {"method": "r²SCAN", "program": "our DFT code", "energy_above_hull_meV_per_atom": 61, "magnetic_order": "none"}, "notes_on_the_results": {"notes": ["Within 1.5 eV of the Fermi level the density of states, per eV and atom and averaged over about 0.1 eV, is highest (0.82) at −1.20 eV. Within 1.5 eV of the Fermi level it is lowest (0.000) at the upper end of that range.", "The remaining notes are on the crystal's structure and ground state.", "By the formula's charges, there are holes on its Hg or its anions, which r²SCAN may spread too far. So the real crystal may have moments or a gap, as most other salts with such holes do in our calculations."]}, "run_times": {"this_property": ["Our DFT code, r²SCAN single point with density of states (9 atoms, 392 k-points, 2,366-point k-mesh for the density of states): 39 s on 16 vCPUs (Intel Xeon)."]}}